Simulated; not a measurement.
{"formula": "Ag25Bi3O18", "space_group": "P-3", "property": "refractive index and optical absorption", "method": {"name": "r²SCAN by independent particles, moved to HSE06's gap, without excitons, local fields, phonons or spin–orbit coupling", "program": "dft", "known_error": "In our tests on 54 crystals with direct gaps over 1.2 eV, it missed the refractive index measured below the gap by 3% on average, while Abbe numbers were about a quarter too high, and absorption near the edge was often only half the measured."}, "notes": ["The onsets share the error of HSE06's gap. In our tests on 80 compounds of Cu or Ag, HSE06 missed the measured gap by 0.35 eV on average, and was usually too narrow.", "The remaining notes are on the crystal's structure and ground state.", "r²SCAN puts Cu's and Ag's filled d levels too high, so such a compound's gap is typically 0.8 to 1.5 eV too narrow, and can close."], "caution": "Some of these results are doubtful; see the notes after them.", "structure": {"cell": {"a": 11.59, "c": 6.276}, "sites": [["Ag", "1a", 0, 0, 0], ["Ag", "3e", 0.5, 0, 0], ["Ag", "3f", 0.5, 0, 0.5], ["Ag", "6g", 0.0186, 0.2676, 0.1551], ["Ag", "6g", 0.0501, 0.7439, 0.3382], ["Ag", "6g", 0.234, 0.4831, 0.7465], ["Bi", "1b", 0, 0, 0.5], ["Bi", "2d", "1/3", "2/3", 0.2315], ["O", "6g", 0.0756, 0.1715, 0.7032], ["O", "6g", 0.1564, 0.4646, 0.0556], ["O", "6g", 0.1835, 0.6742, 0.4451]], "relaxed_in": "r²SCAN", "starting_structure": "a measured one from the Crystallography Open Database"}, "values": {"refractive_index_at_long_wavelengths": 2.74, "electronic_permittivity": 7.5, "refractive_index_at_589_nm": 2.68, "refractive_index_at_589_nm_by_polarisation": {"across c": 2.6, "along c": 2.84}, "birefringence_at_long_wavelengths": 0.141, "birefringence_at_589_nm": 0.236, "abbe_number": null, "onset_of_direct_absorption_at_1_per_μm_eV": 1.22, "onset_above_band_gap_eV": 0.12, "onset_of_direct_absorption_at_10_per_μm_eV": 2.87, "direct_absorption_at_589_nm_per_μm": 8.6, "efficiency_of_an_ideal_solar_cell_0.5_μm_thick_by_direct_absorption_percent": 29.1}, "ground_state": {"method": "r²SCAN", "program": "dft", "energy_above_hull_meV_per_atom": 0, "magnetic_order": "none"}, "notes_on_the_results": {"notes": ["Every transition is moved up by 0.74 eV, which makes the least direct gap 1.17 eV, as in HSE06. The band gap in HSE06 is 1.10 eV, and without phonons nothing is absorbed between the two.", "The transition across r²SCAN's least direct gap, at K, is forbidden or nearly so: its Kane energy 2|p|²/m is under 0.01 eV. The first transition at that point whose mean Kane energy is 1 eV or more lies 3.00 eV higher.", "The polarisations' onsets lie close together: their spread, from where one reaches 1 per μm to where all do, is 0.02 eV.", "Up to 8 eV, the mean ε₂, smoothed, has peaks of 2.4 at 1.8 eV and 8.5 at 4.2 eV.", "Light of 589 nm lies above the direct gap, so the index there is the real part of a complex one, which we haven't tested and which can change fast with the wavelength. The mean index rises by 0.1702 from 656 to 486 nm, for an Abbe number of 9.8, which doesn't count, since the crystal absorbs at or near those wavelengths.", "Sunlight (AM1.5G) offers 44.3 mA/cm² above the band gap of 1.10 eV, of which a film 500 nm thick on a mirror, with no reflection at its front, absorbs 39.4 by direct transitions. With only the radiative loss of a perfect absorber with that gap, a film's efficiency would be 29.1%. That is as uncertain as the absorption near the edge.", "The shift exceeds the gap that it corrects, so the strength of the absorption near the edge is uncertain. If p, d or f levels of Bi form a band edge, spin–orbit coupling mixes them, which can brighten a weak or forbidden transition, though not one that parity forbids.", "The remaining notes are on the crystal's structure and ground state.", "The ground state's band edges weren't searched for again with spin–orbit coupling, so its gap with that may be too wide."]}, "run_times": {"this_property": ["HSE06 single point with band energies (46 atoms, 9 k-points, bands at 4 k-points): 73 s on 32 vCPUs (AMD EPYC).", "r²SCAN single point with independent-particle optics, 2 runs (46 atoms, 45 k-points): 52 s (1 k-point for the optics, 54 empty bands) and 50 min (149 empty bands) on 16 vCPUs (AMD EPYC).", "Together these used 14 vCPU-hours."]}}